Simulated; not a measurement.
{"property": "core-level binding energies and their shifts (XPS)", "surface": "fluorinated monoclinic HfO₂(-111), with 18.3 F per nm²", "species": "ClF3 (chlorine trifluoride), adsorbed whole. 1 of its F is bonded to 1 Hf of the surface. Within the slab 1 Hf–F bond opened.", "structure_from": "r²SCAN+rVV10 in our DFT code relaxed it, after a search with a learned potential. It's the lowest structure found in which the adsorbate stays whole, and its reactions, which may lead lower, weren't searched for. In that functional it lies at -1.02 eV from the clean slab and the free adsorbate.", "series": ["Core levels after adsorption of fluorinating gases on fluorinated monoclinic HfO₂(-111), with 18.3 F per nm², changing the gas", "Core levels after adsorption of the compounds MF3 on fluorinated monoclinic HfO₂(-111), with 18.3 F per nm², changing the central atom M", "Core levels after adsorption of ClF3 on fluorinated crystalline oxides, changing the oxide", "Core levels after adsorption of ClF3 on monoclinic HfO₂(-111), changing how the surface is ended"], "slab": "The slab was cut from the bulk crystal, with 3 trilayers, of which the lowest is held. Some of the top layer's O were each exchanged for two F, at places that were sought with the learned potential PET-MAD and ranked in r²SCAN+rVV10. That layer is an oxyfluoride, with about a quarter of the F below the surface. Its back has the same ending, which is held too. Here its cell has 51 F, 36 Hf, 48 O and Cl in all, on 1.31 nm², which makes 0.76 of the added species per nm². The clean face is metastable, as a rearranged form of a slab of 132 atoms lies about 2.0 eV lower in r²SCAN+rVV10.", "definition": "A binding energy is the energy that takes one electron out of that atom's core shell, with the other electrons relaxed and the nuclei held, as in the main line of an X-ray photoelectron spectrum (XPS). It counts from the clean face's vacuum level, with the substrate's own lines held where they are on the clean face, as spectra are aligned in practice. A measured spectrum counts from the sample's Fermi level, and so lies several eV lower, so it's the distances between the lines here, the substrate's included, that compare with one. A shift is this line less the other, so that a positive one is a higher binding energy. Its initial-state part is the change in the depth of the shell's Kohn–Sham level without a hole, and its final-state part is the rest, which is negative where the hole is better screened. Satellites, multiplets and vibrations are left out.", "method": "Plane-wave PAW DFT in VASP 6.6.1, in r²SCAN, HSE06 and PBEsol, all on that one structure, with a cutoff of 450 eV, real-space projectors, Gaussian smearing of 0.05 eV, the Γ point, and the Coulomb kernel cut off across the vacuum. The PAW files are F, Hf_sv_GW, O and Cl_GW. Each energy is the difference of two self-consistent total energies, with and without the hole (ΔSCF). The hole is spherical and has no spin, and the rest of the core is frozen. The runs have no spin. The electron leaves the slab. Our own classical correction turns the thin slab, with a hole in every cell, into a thick solid with one hole. It treats the hole as a charge in a layered dielectric (after Komsa and Pasquarello, Phys. Rev. Lett. 110, 095505, 2013), whose permittivity is the slab's own answer to a field in r²SCAN. With a hole the bands' fillings are held, with few or no empty bands, so VASP's warnings of too few bands and of their order are expected. The energy is minimised until a step gains under 3 meV, or for at most 16 steps (twice, if those still gain over 30), in PBEsol from the ground state's orbitals, and then in each other functional from the last one's. That aims at the state which grows out of the ground state, though where the hole pulls an empty level down, electrons can drift into it. Charges are Bader's, from critic2, and count the hole's own. They're only a rough guide to a shift, since a hole makes its atom's basin swell, and the border between two atoms of one element moves easily. So a species' gain of Bader electrons overstates what the hole draws from the slab, most of all where its atom is bonded to the surface. A bond here is a distance within about 0.4 Å of the sum of two covalent radii.", "scale": "The calculation gives only differences, so each functional is made to match one measured line of each element, which no shift depends on: F 1s at 694.31 eV in HF gas (as given by Beach, 1985); Cl 2p3/2 at 207.39 eV in HCl gas (as given by Beach, 1985); Hf 4f7/2 at 14.2 eV from the Fermi level in hafnium (as given by the X-Ray Data Booklet), with HSE06 made to match r²SCAN on HfCl4 gas instead; O 1s at 539.9 eV in H2O gas (as given by Ozaki et al., 2016). ", "known_errors": "Our lab check was on OH, water and small molecules on oxides, half of them on TiO₂. r²SCAN missed 14 measured shifts between two lines of one element in one sample by 0.30 eV on average, or 11% of their mean size (HSE06 by 0.31 eV and PBEsol by 0.29 eV), and by 1.1 at most, and had the right sign in 14 of the 14 of 0.2 eV or more. It missed 4 distances between lines of unlike elements by 0.34 eV on average, or 0.16% (HSE06 by 0.26 eV and PBEsol by 0.53 eV), and by 0.5 at most. That met our own marks. It had no case like this one, with such a species on this sort of substrate, so these values' errors may be larger. A transition metal's own line in a compound is less sure: r²SCAN missed 6 measured shifts of Ti, Cr, Fe and Co between gases by 0.45 eV on average, or 18% (HSE06 by 0.30 eV). The scale of Hf is set in a metallic crystal, and carries over to other materials less well. On such scales r²SCAN's binding energies of gases were off from measurements by -0.1 to +0.1 eV for Sn, -1.2 to -0.3 eV for Ti, -1.1 to -0.3 eV for Cr, +0.3 to +0.4 eV for Fe and +0.2 to +0.9 eV for Co (at most 0.3%), and no other element was tested. A distance between such a line and another element's has that error too, and shifts between like compounds should be surer. On the molecules by which we chose the PAW files, r²SCAN's shifts differed on average from those of all-electron PySCF, whose whole core relaxes, by 0.03 eV for F (3%; 8 molecules; 0.01 eV in the final-state part alone), 0.09 eV for Cl (3%; 7 molecules; 0.03 eV in the final-state part alone), 0.04 eV for Hf (2%; 3 molecules; 0.25 eV in the final-state part alone) and 0.03 eV for O (2%; 8 molecules; 0.05 eV in the final-state part alone). In tests on a few insulators and semiconductors, a line moved by 0.03 eV on average and 0.16 at most with the holes twice as far apart, at the same coverage (21 holes, in PBEsol); by 0.03 eV on average and 0.10 at most with a thicker slab (9 holes, in PBEsol); by 0.01 eV on average and 0.08 at most with a finer k-mesh (15 holes, in PBEsol); by 0.03 eV on average and 0.13 at most with a cutoff of 600 eV and exact projectors (9 holes, in r²SCAN). Between our thin slabs of one compound, the distance of the substrate's own lines from each other varies by up to about 0.4 eV (0.7 in SrTiO₃). No shift of a surface species from a free molecule was checked against measurements, and such a one also has the error of the face's vacuum level. The lines are for this coverage, and include the field of the species in the other cells. In three PBEsol tests outside metals, a quarter of the coverage moved a line by 0.14 to 0.37 eV, or 14 to 27% of the species' change to the vacuum level. A line also depends on its structure: bonds 0.02 Å shorter moved one molecule's Hf 4f by 0.22 eV.", "doubts_on_the_structure": ["It counts as whole, but has 1 Cl–F bond stretched by over 18%, and so has gone part of the way to a reaction."], "substrate": {"about": "Its own lines are of a hole on one atom near the clean slab's middle, which is only 5 Å under its outermost atoms, moved by their initial-state shifts to the mean of that element's atoms there.", "binding_energy_eV": {"Hf 4f7/2": {"r²SCAN": 23.8, "HSE06": 23.9, "PBEsol": 23.3}, "O 1s": {"r²SCAN": 537.84, "HSE06": 537.95, "PBEsol": 537.83}}, "standard_deviation_of_those_atoms'_levels_in_r²SCAN_eV": {"Hf": 0.08, "O": 0.21}, "electronic_permittivity_in_the_slab's_middle_in_r²SCAN": 4.4, "change_of_the_vacuum_level_from_the_clean_face's_in_r²SCAN_eV": -0.62}, "lines": [{"line": "F 1s", "atom": "F1", "which_is": "F in ClF3, bonded to Hf of the surface", "atoms_like_it_with_itself": 1, "bond_lengths_ang": {"surface Hf": [2.1]}, "height_over_the_clean_face's_outermost_heavy_atom_ang": -0.1, "binding_energy_eV": {"r²SCAN": 691.65, "HSE06": 691.61, "PBEsol": 691.62}, "shifts": [{"from": "free ClF3's F bonded to Cl (the one at 692.36 eV in r²SCAN, 1.71 Å from its heavy neighbour)", "eV": {"r²SCAN": -0.71, "HSE06": -0.62, "PBEsol": -0.83}, "initial-state_part_in_r²SCAN_eV": 0.83, "final-state_part_in_r²SCAN_eV": -1.54}], "in_r²SCAN": {"bader_charge_without_and_with_the_hole_e": [-0.62, 0.01], "species'_gain_of_bader_electrons_with_the_hole": 0.21, "correction_for_the_hole's_images_already_included_eV": 2.58}}, {"line": "Cl 2p3/2", "atom": "Cl2", "which_is": "Cl in ClF3 (which has no bond to the surface), bonded to 2 F", "atoms_like_it_with_itself": 1, "bond_lengths_ang": {"F": [1.6, 1.63]}, "height_over_the_clean_face's_outermost_heavy_atom_ang": 1.2, "doubt": "Its energy was slow to settle, probably as electrons drifted into a level that the hole pulls down. So every functional's value may include some or all of that transfer, and a measured line may be split, or lie higher. The hole draws much of an electron from the slab, although its species has no bond to the surface. That state may be weak in a spectrum, whose main line would then lie higher. The functionals differ by over 1 eV, which is far more than usual.", "binding_energy_eV": {"r²SCAN": 212.23, "HSE06": 213.09, "PBEsol": 211.82}, "shifts": [{"from": "free ClF3's Cl bonded to 3 F", "eV": {"r²SCAN": -0.56, "HSE06": -0.02, "PBEsol": -0.76}, "initial-state_part_in_r²SCAN_eV": 1.83, "final-state_part_in_r²SCAN_eV": -2.39}], "in_r²SCAN": {"bader_charge_without_and_with_the_hole_e": [1.41, 1.29], "species'_gain_of_bader_electrons_with_the_hole": 0.52, "correction_for_the_hole's_images_already_included_eV": 2.53}}, {"line": "F 1s", "atom": "F3", "which_is": "F in ClF3 (which has no bond to the surface), bonded to Cl", "atoms_like_it_with_itself": 1, "bond_lengths_ang": {"Cl": [1.63]}, "height_over_the_clean_face's_outermost_heavy_atom_ang": 2.4, "doubt": "Its energy was slow to settle, probably as electrons drifted into a level that the hole pulls down. So every functional's value may include some or all of that transfer, and a measured line may be split, or lie higher. ", "binding_energy_eV": {"r²SCAN": 693.87, "HSE06": 694.15, "PBEsol": 693.72}, "shifts": [{"from": "free ClF3's F bonded to Cl (the one at 692.35 eV in r²SCAN, 1.71 Å from its heavy neighbour)", "eV": {"r²SCAN": 1.52, "HSE06": 1.92, "PBEsol": 1.28}, "initial-state_part_in_r²SCAN_eV": 3.12, "final-state_part_in_r²SCAN_eV": -1.6}], "in_r²SCAN": {"bader_charge_without_and_with_the_hole_e": [-0.39, 0.13], "species'_gain_of_bader_electrons_with_the_hole": 0.3, "correction_for_the_hole's_images_already_included_eV": 2.75}}, {"line": "F 1s", "atom": "F4", "which_is": "F in ClF3 (which has no bond to the surface), bonded to Cl", "atoms_like_it_with_itself": 1, "bond_lengths_ang": {"Cl": [1.6]}, "height_over_the_clean_face's_outermost_heavy_atom_ang": 2.1, "rerun": "So r²SCAN and HSE06 were run again from r²SCAN's own ground state, which stops sooner, with less of that transfer, and those are the values here. Where a transfer is real, the first value may be the better one. PBEsol's correction for the images takes the new dipole too. At first r²SCAN gave 694.29 eV.", "doubt": "Its energy was slow to settle, probably as electrons drifted into a level that the hole pulls down. So every functional's value may include some or all of that transfer, and a measured line may be split, or lie higher. ", "binding_energy_eV": {"r²SCAN": 694.54, "HSE06": 694.8, "PBEsol": 694.27}, "shifts": [{"from": "free ClF3's F bonded to Cl (the one at 694.77 eV in r²SCAN, 1.61 Å from its heavy neighbour)", "eV": {"r²SCAN": -0.24, "HSE06": -0.07, "PBEsol": -0.37}, "initial-state_part_in_r²SCAN_eV": 1.49, "final-state_part_in_r²SCAN_eV": -1.73}], "in_r²SCAN": {"bader_charge_without_and_with_the_hole_e": [-0.37, 0.16], "species'_gain_of_bader_electrons_with_the_hole": 0.39, "correction_for_the_hole's_images_already_included_eV": 2.75}}, {"line": "Hf 4f7/2", "atom": "Hf5", "which_is": "surface Hf bonded to 3 O and 4 F, and to F of the species", "atoms_like_it_with_itself": 1, "bond_lengths_ang": {"O": [1.96, 2.08, 2.3], "F": [2.05, 2.07, 2.12, 2.41], "species F": [2.1]}, "height_over_the_clean_face's_outermost_heavy_atom_ang": -2.1, "binding_energy_eV": {"r²SCAN": 24.81, "HSE06": 24.93, "PBEsol": 24.26}, "shifts": [{"from": "the substrate's own line", "eV": {"r²SCAN": 1.01, "HSE06": 1.04, "PBEsol": 0.96}, "initial-state_part_in_r²SCAN_eV": 0.73, "final-state_part_in_r²SCAN_eV": 0.28}], "in_r²SCAN": {"bader_charge_without_and_with_the_hole_e": [2.74, 2.94], "correction_for_the_hole's_images_already_included_eV": 2.31}}, {"line": "F 1s", "atom": "F6", "which_is": "surface F bonded to Hf", "atoms_like_it_with_itself": 1, "bond_lengths_ang": {"Hf": [1.91]}, "height_over_the_clean_face's_outermost_heavy_atom_ang": -0.5, "binding_energy_eV": {"r²SCAN": 691.17, "HSE06": 691.17, "PBEsol": 691.07}, "in_r²SCAN": {"bader_charge_without_and_with_the_hole_e": [-0.68, 0.04], "correction_for_the_hole's_images_already_included_eV": 2.41}}, {"line": "Hf 4f7/2", "atom": "Hf7", "which_is": "surface Hf bonded to 4 F and 4 O", "atoms_like_it_with_itself": 1, "bond_lengths_ang": {"F": [1.88, 2.07, 2.2, 2.23], "O": [2.09, 2.14, 2.28, 2.45]}, "height_over_the_clean_face's_outermost_heavy_atom_ang": -2.2, "binding_energy_eV": {"r²SCAN": 24.77, "HSE06": 24.89, "PBEsol": 24.21}, "shifts": [{"from": "the substrate's own line", "eV": {"r²SCAN": 0.97, "HSE06": 0.99, "PBEsol": 0.91}, "initial-state_part_in_r²SCAN_eV": 0.6, "final-state_part_in_r²SCAN_eV": 0.37}], "in_r²SCAN": {"bader_charge_without_and_with_the_hole_e": [2.73, 2.93], "correction_for_the_hole's_images_already_included_eV": 2.29}}], "agreement_of_the_functionals": {"shifts_whose_sign_they_agree_on": 4, "shifts_whose_sign_they_disagree_on": 0, "other_shifts_within_0.1_eV_of_zero_in_one_or_more": 2, "their_mean_span": "0.34 eV, or 41% of the shifts' mean size"}, "clean_face's_top_atoms'_binding_energies_in_r²SCAN_eV": ["F bonded to Hf, 0.0 Å deep: 690.96", "Hf bonded to 5 F and 3 O, 1.8 Å deep: 24.59", "F bonded to 2 Hf, 0.9 Å deep: 692.22", "F bonded to 3 Hf, 1.4 Å deep: 693.89", "Hf bonded to 5 F and 4 O, 2.1 Å deep: 25.17", "Hf bonded to 3 O and 4 F, 2.2 Å deep: 24.73", "Hf bonded to 3 F and 4 O, 2.7 Å deep: 24.60"], "structure": {"about": "In Å, with z along the outward normal. The atoms with lines are numbered, and the rest of the species and the slab's nearest atoms follow.", "cell_ang": [[11.87, 0.0, 0.0], [-4.945, 11.033, 0.0], [0.0, 0.0, 24.0]], "atoms": ["F1 0.00 0.00 0.00", "Cl2 -0.22 -1.52 1.35", "F3 -0.44 -2.67 2.48", "F4 -0.88 -0.38 2.27", "Hf5 0.72 -0.14 -1.97", "F6 -4.09 3.38 -0.36", "Hf7 -1.78 2.15 -2.07", "F -2.22 1.28 -0.46", "Hf -5.02 3.54 -2.03", "O 0.27 1.76 -1.89", "F 2.25 -0.67 -0.71", "F -0.47 -1.79 -1.53", "F -1.02 3.60 -0.79", "O 0.63 -0.59 -4.00", "F 2.63 0.33 -2.76", "O -1.41 0.17 -2.77", "F -2.97 3.95 -2.52", "F -3.93 1.58 -2.27", "F 0.71 -3.18 0.13", "O -2.15 2.15 -4.32", "F 1.79 -2.26 -2.38", "O -0.51 3.99 -3.10", "F -6.23 2.04 -1.31", "O -5.42 5.45 -1.73", "F -2.79 6.16 -1.00", "F -4.85 0.38 0.17", "Hf 1.07 3.59 -1.65", "F 2.78 2.36 -1.02", "Hf 3.81 -1.53 -1.97", "F -1.77 -3.67 -0.78", "Hf -2.31 -1.68 -2.64"]}, "run_times": ["the ground state of a slab in VASP, in PBEsol and then r²SCAN and then HSE06, with its answer to a field (136 atoms): 5,663 s on 16 vCPUs (AMD EPYC).", "a core hole of a slab in VASP, in PBEsol and then r²SCAN and then HSE06, 7 runs (136 atoms): 1,980 to 4,673 s each on 16 vCPUs (AMD EPYC).", "a core hole of a slab in VASP, in r²SCAN and then HSE06 (136 atoms): 3,069 s on 16 vCPUs (Intel Xeon)."]}